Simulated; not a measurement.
{"formula": "DyCo3B2", "space_group": "P6/mmm", "property": "magnetic moments under pressure", "method": {"name": "r²SCAN, from cells of slightly less and more volume with the shape and atoms relaxed, at 0 K", "program": "our DFT code", "known_error": "In our tests of r²SCAN on three strongly magnetic metals, the net moment's fall with pressure was within 12% of the measured one in two of them, but three times too small in YFe₂, and in 29 crystals whose d ln m/d ln V was 1 or more, another meta-GGA found no magnetic order in half, and typically differed by a factor of two in the rest; none of those tests used our PAW files with 4f in the core."}, "notes": ["The remaining notes are on the crystal's structure and ground state.", "Dy is calculated as trivalent, with its 4f electrons held in the core, so their moment and levels are left out. Its PAW file is pslibrary's, regenerated with an added f projector that was set by agreement with VASP.", "r²SCAN puts the magnetic metals Cr, Fe and Co too low in energy beside many of their compounds, so one that has been made can seem unstable, most of all where that element is among its competing phases.", "r²SCAN can give a metal moments that are too large, or that the real one lacks, and can choose the wrong order."], "structure": {"cell": {"a": 5.022, "c": 2.936}, "sites": [["Dy", "1a", 0, 0, 0], ["Co", "3g", 0.5, 0, 0.5], ["B", "2c", "1/3", "2/3", 0]], "relaxed_in": "r²SCAN", "starting_structure": "a measured one from the Crystallography Open Database"}, "values": {"log_moment_slope_with_log_volume": 3.08, "hydrostatic_bulk_modulus_GPa": 209}, "ground_state": {"method": "r²SCAN", "program": "our DFT code", "energy_above_hull_meV_per_atom": 20, "magnetic_order_without_4f_moments": "antiferromagnetic"}, "notes_on_the_results": {"notes": ["With 2% less and more volume (steps of 0.02 in ln V), and the shape and atoms relaxed, in the same magnetic order, the pressure changes by +4.38 and −4.00 GPa, which is a bulk modulus of 209 GPa. Each 1% of volume changes a by 0.32% and c by 0.36%.", "The integral of the spin density's size, which is 0.34 μB per atom, changes by −5.94% when squeezed and by +6.37% when stretched, so d ln m/d ln V is 3.08."]}, "run_times": {"this_property": ["Our DFT code, r²SCAN relaxation in a fixed cell, 6 runs (12 atoms, 672 k-points, spin-polarised): from 26 s (1 step) to 48 s (3 steps) on 16 vCPUs (AMD EPYC), summing to 3.5 min."]}}